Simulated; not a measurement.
{"formula": "Cs2RhVS4", "space_group": "Fddd", "property": "band gap", "method": {"name": "HSE06, without phonons or spin–orbit coupling", "program": "dft", "known_error": "In our one test on a magnet of a 4d or 5d metal HSE06's gap was about 2 eV wider than the measured one, and in 44 magnetic insulators of 3d metals it missed by 0.7 eV on average."}, "notes": ["Whether the gap is direct is judged in the zone of the magnetic cell, which is twice as large as the crystal's primitive cell and folds its bands.", "The remaining notes are on the crystal's structure and ground state.", "r²SCAN+rVV10 can choose the wrong magnetic order, or give one to a crystal that really has none."], "caution": "Some of these results are doubtful; see the notes after them.", "values": {"band_gap_eV": 1.48, "gap_type": "indirect, but nearly direct", "least_direct_gap_eV": 1.49}, "structure": {"origin_choice": 2, "cell": {"a": 5.603, "b": 13.711, "c": 24.259}, "sites": [["Cs", "16g", 0.125, 0.125, 0.4475], ["Rh", "8a", 0.125, 0.125, 0.125], ["V", "8b", 0.125, 0.125, 0.625], ["S", "32h", 0.1049, 0.2837, 0.9263]], "relaxed_in": "r²SCAN+rVV10", "starting_structure": "a calculated one from the Alexandria database"}, "ground_state": {"method": "r²SCAN+rVV10", "program": "dft", "energy_above_hull_meV_per_atom": 69, "band_gap_eV": 0.56, "magnetic_order": "antiferromagnetic"}, "notes_on_the_results": {"notes": ["HSE06 can hold up moments and open a false gap in a compound of a 4d or 5d metal that is really a metal, as many ruthenates and molybdates are.", "The remaining notes are on the crystal's structure and ground state.", "The ground state leaves out spin–orbit coupling, which is strong on Rh, and can change or remove the moments, and with them the order and any gap."]}, "run_times": {"this_property": ["HSE06 single point with band energies (32 atoms, 6 k-points, bands at 7 k-points, spin-polarised): 93 s on 32 vCPUs (Intel Xeon)."]}}